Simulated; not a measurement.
{"formula": "Cs2NaScSb2", "space_group": "Ibam", "property": "orbital make-up of the electronic states", "method": {"name": "r²SCAN+rVV10, with Löwdin's projections of the states", "program": "our DFT code", "known_error": "In our tests on 61 crystals, our DFT code and VASP agreed within 0.05 eV on a centre and 1 point on a share nine times in ten, but another choice of orbitals often changes a share by 10 to 60% of itself, and typically moves a centre by 0.1 eV, or by 0.3 for an early metal's d and 0.7 for a metal's p."}, "notes": ["Our DFT code projects the states on free atoms' orbitals, made orthogonal by Löwdin's method, and our own script averages over energy, so counts and shares are approximate.", "A shell's centre is the mean energy of the middle 80% of its filled states, over all its element's atoms, and its marks are the means around their 10% and 90% points. Its count includes its share of the bonds, so a formally empty shell has one too.", "Energies are from the valence-band top, and states are counted down to −17 eV. A shell may have gaps between its marks, so its centre is a mean and needn't be a level. Weight in a distant band can pull a mark far out, and the centre too.", "The shares of the highest filled and the lowest empty state are means over any states that are degenerate with them. Those within 0.3 eV can differ, since a flatter band nearby can outweigh that state.", "The rest of the states lies in shells that aren't named, such as most elements' outer s, or in no orbital, as between the atoms. At the lowest empty state it is so large that the named shells are a poor description. Most metals' empty p shells aren't projected on, so their neighbours' counts and shares take in part of that weight.", "The empty d shell of Cs isn't projected on, so the other atoms' shares take in part of that weight.", "The d shell of Sc is wide enough to take in part of the neighbours' states, so its weight in the filled states can be too high.", "These states are calculated without spin–orbit coupling, which would split Cs 5p and Sb 5p.", "The remaining notes are on the crystal's structure and ground state.", "The gap in r²SCAN+rVV10 is typically 20 to 30% too narrow, by our tests."], "values": {"filled_shells": {"Cs 5p": {"electrons_per_atom": 6.0, "centre_eV": -9.53, "lower_mark_eV": -9.8, "upper_mark_eV": -9.2}, "Sc 3d": {"electrons_per_atom": 1.6, "centre_eV": -1.08, "lower_mark_eV": null, "upper_mark_eV": -0.6}, "Sb 5s": {"electrons_per_atom": 1.7, "centre_eV": -7.96, "lower_mark_eV": -8.7, "upper_mark_eV": -7.5}, "Sb 5p": {"electrons_per_atom": 4.5, "centre_eV": -1.12, "lower_mark_eV": -2.1, "upper_mark_eV": -0.6}}, "shares_within_0.3_eV_of_the_valence_band_top_percent": {"Sb 5p": 90, "Sc 3d": 4, "the rest": 6}, "shares_within_0.3_eV_of_the_conduction_band_bottom_percent": {"Sc 3d": 79, "Sb 5p": 3, "Sb 5s": 1, "the rest": 17}, "shares_of_the_highest_filled_state_percent": {"Sb 5p": 95, "the rest": 5}, "shares_of_the_lowest_empty_state_percent": {"Sc 3d": 57, "the rest": 43}}, "structure": {"cell": {"a": 7.416, "b": 17.178, "c": 7.292}, "sites": [["Cs", "8j", 0.2182, 0.1788, 0], ["Na", "4a", 0, 0, 0.25], ["Sc", "4b", 0.5, 0, 0.25], ["Sb", "8j", 0.2156, 0.4092, 0]], "relaxed_in": "r²SCAN+rVV10", "starting_structure": "a calculated one from the Alexandria database"}, "ground_state": {"method": "r²SCAN+rVV10", "program": "our DFT code", "energy_above_hull_meV_per_atom": 0, "magnetic_order": "none"}, "notes_on_the_results": {"notes": ["Part of Sc 3d lies far down, among the s bands, which pull its lower mark down to −4.7 eV, so that isn't given as a value.", "The highest energy at which Cs 5p holds most of the states is −9.27 eV, and the next band begins 0.75 eV above that."]}, "run_times": {"this_property": ["Our DFT code, r²SCAN+rVV10 single point with density of states (12 atoms, 4×4×4 k-mesh, 9×9×9 k-mesh for the density of states): 61 s on 16 vCPUs (Intel Xeon)."]}}